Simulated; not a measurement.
{"formula": "Ca5Te3O14", "space_group": "Cmce", "property": "lattice thermal conductivity", "of": {"temperature_K": 600}, "method": {"name": "the phonons' Boltzmann equation by relaxation times, with three-phonon and isotope scattering, and wave-like tunnelling between branches, on forces from r²SCAN", "program": "The DFT code and phono3py 4.13, with our own scripts for the force constants", "known_error": "In our tests near 300 K, some in PBEsol, crystals that were too anharmonic for this method or had imaginary modes came out at 0.3 to 4 times the measured value."}, "notes": ["The crystal is taken as perfectly ordered, and any mixing of its elements on one kind of site, as in a solid solution, would usually lower the conductivity, and greatly if their masses differ widely.", "An element's sites are numbered in the order in which the structure lists them.", "Wavevectors q are in the reciprocal axes of the conventional cell.", "The values leave out spin–orbit coupling.", "The remaining notes are on the crystal's structure and ground state.", "The gap in r²SCAN is typically 20 to 30% too narrow, by our tests."], "caution": "Some of these results are doubtful; see the notes after them.", "values": {"conductivity_W_per_m_K": null}, "structure": {"cell": {"a": 10.443, "b": 10.397, "c": 10.477}, "sites": [["Ca", "4a", 0, 0, 0], ["Ca", "8e", 0.25, 0.0178, 0.25], ["Ca", "8f", 0, 0.2457, 0.7738], ["Te", "4b", 0.5, 0, 0], ["Te", "8c", 0.25, 0.25, 0], ["O", "8f", 0, 0.0552, 0.6695], ["O", "16g", 0.1272, 0.1206, 0.4367], ["O", "16g", 0.143, 0.1798, 0.1295], ["O", "16g", 0.165, 0.1317, 0.8879]], "relaxed_in": "r²SCAN", "starting_structure": "a calculated one from the Materials Project"}, "ground_state": {"method": "r²SCAN", "program": "dft", "energy_above_hull_meV_per_atom": 0, "magnetic_order": "none"}, "notes_on_the_results": {"notes": ["The conductivity isn't settled, since the fitted force constants give imaginary phonons, among them one of 0.4i cm⁻¹ at the zone-boundary point q = (1, 0, 0) (in the Brillouin zone of Cmce), with 41% of its kinetic energy on O (19% on O1 and 15% on O2), 41% on Ca (39% on Ca2) and 18% on Te (18% on Te2), which may be the fit's error or a real instability.", "With the imaginary modes simply left out, phono3py gives 1.5 W/(m K) at 600 K, as a mean over directions, with principal values from 1.2 to 1.6. That is by relaxation times and tunnelling, and without four-phonon scattering. It may be far off, and counts as no value. In our test in DFT, five real crystals with modes of up to 110i cm⁻¹ came out at 0.3 to 1.9 times their measured conductivities.", "Its harmonic spectrum, by frozen waves, leaves it unsettled whether any mode is imaginary. The lowest came out at 11i cm⁻¹ at the zone-boundary point q = (1, 0, 0)."]}, "run_times": {"this_property": ["Drawing of randomly displaced supercells: 3 s on 4 vCPUs (AMD EPYC).", "r²SCAN single point, 40 runs: from 9 s (132 atoms, 2 k-points) to 85 s (220 atoms, 6 k-points) on 16 vCPUs (AMD EPYC), summing to 20 min.", "r²SCAN DFPT permittivity and Born charges with their ground state (44 atoms, 32 k-points, further k-points of its own for the field's response): 50 s on 16 vCPUs (AMD EPYC).", "phono3py, harmonic phonons, after a fit of force constants to given forces (44 atoms, 250 q-points): 2.0 min on 16 vCPUs (AMD EPYC).", "phono3py, phonon Boltzmann transport by relaxation times with three-phonon scattering, after a fit of force constants to given forces (44 atoms, 250 q-points): 11 min on 16 vCPUs (AMD EPYC).", "Together these used 8.9 vCPU-hours."]}}